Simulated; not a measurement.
{"formula": "Ag(O2)F", "space_group": "P2_1", "property": "band gap", "method": {"name": "HSE06, without phonons or spin–orbit coupling", "program": "dft", "known_error": "We have no test on such magnets, and in our tests on 44 magnetic insulators of 3d metals HSE06 missed the measured gap by 0.7 eV on average."}, "notes": ["Whether the gap is direct is judged in the zone of the magnetic cell, which is twice as large as the crystal's primitive cell and folds its bands.", "The remaining notes are on the crystal's structure and ground state.", "r²SCAN+rVV10 can choose the wrong magnetic order, or give one to a crystal that really has none."], "caution": "The crystal's structure or ground state is in some doubt; see the notes after the results.", "values": {"band_gap_eV": 1.85, "gap_type": "direct", "least_direct_gap_eV": 1.85, "sizes_of_the_largest_moments_within_atomic_spheres_μB": {"O": 0.51}}, "structure": {"cell": {"a": 4.028, "b": 5.222, "c": 5.195, "beta": 100.71}, "sites": [["Ag", "2a", 0.2474, 0, 0.3187], ["O", "2a", 0.2262, 0.2333, 0.954], ["O", "2a", 0.4451, 0.1759, 0.8228], ["F", "2a", 0.2158, 0.6883, 0.6033]], "relaxed_in": "r²SCAN+rVV10", "starting_structure": "a calculated one from the Alexandria database"}, "ground_state": {"method": "r²SCAN+rVV10", "program": "dft", "energy_above_hull_meV_per_atom": 78, "band_gap_eV": 0.67, "magnetic_order": "antiferromagnetic", "kind_of_order_is_decided_in_this_method": false}, "notes_on_the_results": {"notes": ["The remaining notes are on the crystal's structure and ground state.", "The crystal's relaxation began in space group C222_1 with 8 atoms in the primitive cell, and didn't keep that symmetry.", "Another structure of this formula, one from OQMD in space group P2_1 too but with its atoms arranged differently, lies 10 meV per atom below the crystal.", "The magnetic order is undecided, since a start with parallel spins from this structure ends lower.", "Relaxed from the crystal's structure, a start with parallel spins ends as low or lower, so the magnetic order is in doubt."]}, "run_times": {"this_property": ["HSE06 single point with band energies (16 atoms, 32 k-points, bands at 5 k-points, spin-polarised): 47 s on 16 vCPUs (AMD EPYC)."]}}